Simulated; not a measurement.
{"formula": "TlSrGaF6", "space_group": "P312", "property": "band gap", "method": {"name": "HSE06, without phonons or spin–orbit coupling, but for the values that name the coupling", "program": "dft", "known_error": "In our tests on ten halides of Tl or Pb, HSE06 without spin–orbit coupling missed the measured gap by 0.3 eV on average, either way."}, "notes": ["HSE06's band edges were sought on its k-mesh, at points where the ground state's bands lie at or near their edges, and where its own levels pointed to a narrower gap. So a place that symmetry doesn't fix is usually taken from those bands, and is only rough.", "The change that spin–orbit coupling makes to the gap is from HSE06 made self-consistent with it.", "In our tests on five halides of Tl or Pb, HSE06's gap with the coupling was 0.4 to 1.0 eV narrower than the measured one.", "Coordinates of k are in the reciprocal axes of the conventional cell."], "values": {"band_gap_eV": 6.19, "gap_type": "indirect", "valence_top_at": "near k = (0.67, −0.33, 0.21)", "conduction_bottom_at": "A", "least_direct_gap_eV": 6.34, "least_direct_gap_at": "A", "band_gap_with_spin_orbit_eV": 5.98, "least_direct_gap_with_spin_orbit_eV": 6.13}, "structure": {"cell": {"a": 5.923, "c": 5.522}, "sites": [["Tl", "1a", 0, 0, 0], ["Sr", "1d", "1/3", "2/3", 0.5], ["Ga", "1f", "2/3", "1/3", 0.5], ["F", "6l", 0.4066, 0.0626, 0.6945]], "relaxed_in": "r²SCAN", "starting_structure": "a calculated one from the Alexandria database"}, "ground_state": {"method": "r²SCAN", "program": "dft", "energy_above_hull_meV_per_atom": 78, "band_gap_eV": 5.39, "band_gap_with_spin_orbit_eV": 5.17, "magnetic_order": "none"}, "run_times": {"this_property": ["HSE06 single point with band energies, 2 runs (9 atoms): 17 s (3×3×3 k-mesh, bands at 3 k-points) and 28 s (4×4×4 k-mesh, bands at 2 k-points) on 16 vCPUs (Intel Xeon).", "HSE06+SOC single point with band energies (9 atoms, 3×3×3 k-mesh, bands at 3 k-points): 1.9 min on 16 vCPUs (Intel Xeon).", "Together these used 43 vCPU-minutes."]}}